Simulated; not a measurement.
{"formula": "La6CuAu5", "space_group": "Immm", "property": "relaxed structure and formation energy", "method": {"name": "r²SCAN", "program": "our DFT code", "known_error": "On alloys and other crystals with few anions or none in our tests, it missed measured formation enthalpies by 0.05 eV per atom and volumes by 1.5% on average. Its competing phases and elements may have used any of our builds. Put on one zero, their energies agreed within 0.13 meV per atom in nine of ten, but about one magnetic run in fifty ended in another state."}, "notes": ["A learned potential took the relaxation's first steps, and DFT finished it. No distortion of lower symmetry was looked for, except any that an order of spins or orbitals brings, so the crystal may be unstable against one.", "The values with spin–orbit coupling rest on a further run, with no atom moved. All the others leave it out. In our tests on six compounds, our DFT code and VASP differed by 0.01 eV per atom on average in the coupling's effect on the formation energy.", "The hull is built from a list of measured and predicted phases of these elements, in the same method. Most of those were relaxed by a learned potential and then loosely by DFT, which in a few left the potential's cell as it was.", "In our tests the cohesive energies of 22 transition metals missed by 0.4 eV per atom on average, and a compound carries its elements' errors in proportion.", "The states at the Fermi level are averaged over about 0.1 eV.", "A label such as La1 counts that element's sites, in the structure's order.", "The formation energy is relative to double hcp La, fcc Cu and fcc Au.", "Our list of phases has no other structure of this formula, so none was compared."], "values": {"formation_energy_eV_per_atom": -0.714, "energy_above_hull_meV_per_atom": 64, "cohesive_energy_eV_per_atom": 4.43, "band_gap_eV": 0.0, "states_at_fermi_level_per_eV_per_atom": 0.83, "unenhanced_sommerfeld_coefficient_mJ_per_K2_per_mol_of_atoms": 1.97, "density_g_per_cm3": 9.83, "volume_Å3_per_atom": 26.5, "magnetic_order": "none", "formation_energy_with_spin_orbit_eV_per_atom": -0.729, "band_gap_with_spin_orbit_eV": 0.0, "states_at_fermi_level_with_spin_orbit_per_eV_per_atom": 0.79, "dimensions_of_bonding": 3, "is_polar": false, "nearest_neighbours_Å": {"La–Au": 3.19, "La–Cu": 3.23}, "neighbours": {"La1": "6 Au (2 at 3.19, 2 at 3.26 and 2 at 3.28 Å), 2 Cu at 3.24 Å and 6 La (1 at 3.72, 4 at 3.74 and 1 at 3.80 Å)", "La2": "1 Cu at 3.23 Å, 7 Au at 3.24 to 3.33 Å and 6 La (3 at 3.74 and 3 at 3.78 Å)", "Cu": "8 La (4 at 3.23 and 4 at 3.24 Å)", "Au1": "8 La (4 at 3.25 and 4 at 3.26 Å) [cube]", "Au2": "8 La (2 at 3.19, 4 at 3.24 and 2 at 3.33 Å)", "Au3": "8 La (2 at 3.25, 4 at 3.26 and 2 at 3.28 Å)"}, "shortest_distances_of_other_pairs_Å": {"Cu–Au": 3.71, "Au–Au": 3.76}, "lowest_mixture_of_other_formulas": [{"formula": "LaAu", "space_group": "Cmcm", "share_of_atoms": 0.75, "formation_energy_eV_per_atom": -0.9, "structure_is_from": "the Materials Project"}, {"formula": "La2Au", "space_group": "Pnma", "share_of_atoms": 0.125, "formation_energy_eV_per_atom": -0.632, "structure_is_from": "the Materials Project"}, {"formula": "LaCu2", "space_group": "P6/mmm", "share_of_atoms": 0.125, "formation_energy_eV_per_atom": -0.195, "structure_is_from": "the Materials Project"}], "energy_above_that_mixture_meV_per_atom": 64}, "structure": {"cell": {"a": 5.305, "b": 7.521, "c": 15.943}, "sites": [["La", "4g", 0, 0.2472, 0], ["La", "8l", 0, 0.2515, 0.3346], ["Cu", "2b", 0, 0.5, 0.5], ["Au", "2c", 0.5, 0.5, 0], ["Au", "4i", 0, 0, 0.1623], ["Au", "4j", 0.5, 0, 0.3321]], "relaxed_in": "r²SCAN", "before_relaxation": {"source": "a calculated one from the Alexandria database", "space_group": "Immm", "cell": {"a": 5.356, "b": 7.483, "c": 16.043}, "sites": [["La", "4g", 0, 0.2468, 0], ["La", "8l", 0, 0.2517, 0.3346], ["Cu", "2b", 0, 0.5, 0.5], ["Au", "2c", 0.5, 0.5, 0], ["Au", "4i", 0, 0, 0.1638], ["Au", "4j", 0.5, 0, 0.3328]]}}, "notes_on_the_results": {"notes": ["No lower state came from starting with parallel or opposed spins."]}, "run_times": {"relaxation_and_ground_state": ["The learned potential PET-MAD, first guess at the structure, which DFT may not use (12 atoms): 15 s on 4 vCPUs (AMD EPYC).", "Our DFT code, r²SCAN single point, 8 runs (12 atoms): from 15 s to 77 s (both of those: 120 k-points, spin-polarised, light settings) on 4 vCPUs, summing to 4.9 min.", "Our DFT code, r²SCAN single point, 3 runs: from 8 s (12 atoms, 320 k-points) to 13 s (24 atoms, 60 k-points, spin-polarised, light settings) on 16 vCPUs (AMD EPYC), summing to 32 s.", "Our DFT code, r²SCAN relaxation, 2 runs (12 atoms): 8 s (135 k-points, 5 steps) and 13 s (320 k-points, 4 steps) on 16 vCPUs (AMD EPYC).", "Our DFT code, r²SCAN single point with band energies (12 atoms, 144 k-points, bands at 136 k-points): 13 s on 16 vCPUs (AMD EPYC).", "Our DFT code, r²SCAN single point with density of states (12 atoms, 72 k-points, 576-point k-mesh for the density of states): 10 s on 16 vCPUs (AMD EPYC).", "Our DFT code, r²SCAN+SOC single point with density of states (12 atoms, 72 k-points, 576-point k-mesh for the density of states): 75 s on 16 vCPUs (Intel Xeon).", "Together these used 61 vCPU-minutes."]}}